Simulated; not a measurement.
{"step": "CH* → C* + H*", "face": "Ru(0001)", "about": "Part of a network of reactions for the thermal atomic layer deposition of Ru on itself. The slab was cut from the crystal at rev-vdW-DF2's lattice (a = 2.711, c = 4.276 Å), and is 6.4 Å thick, with its lowest 50% of atoms held. In rev-vdW-DF2's tests of this slab with Cl, CO and an adatom, a finer k-mesh than the energies' moved an energy of adsorption by up to 0.01 eV (0.5%), a wider cell (where the site was the same) by 0.01 eV (0.6%), and more held layers by 0.07 eV (3.3%), where the percentages are of those energies' mean size.", "method": "Plane-wave PAW DFT in our DFT code. rev-vdW-DF2 made the structures and vibrations, from starts that learned potentials proposed, and r²SCAN+rVV10, optB88-vdW and RPBE are single points on those structures. optB88-vdW is close kin to rev-vdW-DF2, so their agreement shows little, and RPBE has no dispersion, so it binds large fragments too weakly. A star marks what is adsorbed. Each fragment is alone in its cell on a clean face, where a film that grows is crowded and rough. Energies are electronic, with no zero-point energy unless they say so. The slab is Ru64, with its lowest 32 atoms held, in a cell of 1.02 nm² by 22.5 Å, with a dipole correction. Its k-mesh is 2×2 shifted for structures and 3×3 shifted for energies, which are extrapolated from a Gaussian smearing of 0.2 eV. Each energy had a search for lower electronic states. rev-vdW-DF2's also tested for a magnet, and the other methods have spin only where it found one. Wavenumbers are with the slab held still, so by the reduced mass the stretch of a bond to one of its atoms is too low, by up to about half where that atom is much the lighter. Reactants and products are each at their lowest found, and apart, from runs that aren't among those timed here. Atoms count as bonded within 1.22 times the sum of their covalent radii plus 0.1 Å, and hollows of different stacking aren't told apart.", "search": "The learned potential PET-MAD began 18 scans and 40 guesses with the bonds half made, and refined the lowest, which it also tried at 24 other places. Another learned potential climbed from 32 copies of the lowest tops. DFT tried 2 of the lowest paths, and a lower one may exist. Moves between sites and conformers are taken to be faster than the step. One calculator jumped between all these structures, which is the likely cause of any warning on its trajectory's energy.", "known_errors": ["Against 15 barriers of small molecules on Ru, Rh, Ir and NiAl, derived from measurements (three are those of functionals that match molecular beams, one of them RPBE), the mean absolute error was 0.41 eV (46% of the mean size) in rev-vdW-DF2, 0.50 (55%) in r²SCAN+rVV10, 0.35 (39%) in optB88-vdW and 0.16 (18%) in RPBE. On average rev-vdW-DF2 put the 7 from the gas 0.56 eV (77%) too low, the 5 splittings on the surface 0.29 eV (31%) too low and the 3 recombinations 0.28 eV (22%) too high. In rev-vdW-DF2, 29 differences between them of over 0.2 eV (0.87 on average) were 58% off, and 86% had the right sign. So rev-vdW-DF2 missed our pass mark (0.2 eV and 25%, with differences under 50% off and 85% right in sign). RPBE met it. Trends between faces are barely tested. No measured case had a halogen, a precursor or a large ligand, or was on Mo or a silicide.", "A random 162 steps were searched again on PET-MAD alone, about three times as hard and from another seed. In rev-vdW-DF2 its top was over 0.1 eV lower (about 14% of a typical barrier) in 24, and that much higher in 11. Only 10 of the lower ones were converged saddles that lead to the products, and those were at most 0.5 eV lower.", "As a test of the program alone, VASP made r²SCAN+rVV10 single points on the same structures for 1099 steps of smaller fragments without spin. Its barriers differed from our DFT code's by a mean 0.004 eV (0.6% of their mean size), and by at most 0.03."], "outcome": "The top is a saddle that was converged on DFT's forces, with a negative curvature along its mode. DFT relaxations from its two sides gave the structures before and after it. Those could stop at 0.05 eV/Å, so either may be a shelf and no true minimum.", "top_above_the_reactants_eV": {"rev-vdW-DF2": 0.84, "r²SCAN+rVV10": 0.82, "optB88-vdW": 0.9, "RPBE": 0.9, "range": "0.08 eV, 9% of their mean size (0.08 eV without RPBE)"}, "reaction_energy_eV": {"rev-vdW-DF2": 0.05, "r²SCAN+rVV10": -0.04, "optB88-vdW": 0.11, "RPBE": 0.12, "range": "0.16 eV, of values near zero (0.15 eV without RPBE)", "signs": "differ"}, "rates": {"about": "By transition-state theory, at kT/h over the highest in free energy of the top and the two sides, with no tunnelling, diffusion or count of equivalent paths. Where two fragments meet, a constant is per site, and is to be multiplied by both coverages. The adsorbate's atoms vibrate harmonically on a rigid slab, with imaginary modes and those under 50 cm⁻¹ raised to that, which understates the entropy of what is loosely bound.", "°C": [200, 300, 400], "forward": {"rev-vdW-DF2_zero_point_change_to_the_top_eV": -0.12, "rev-vdW-DF2_prefactor_over_the_top_at_300_°C_per_s": "1.0e+13", "log10_rate_constant_per_s": {"rev-vdW-DF2": [5.2, 6.6, 7.6], "r²SCAN+rVV10": [5.4, 6.8, 7.8], "optB88-vdW": [4.6, 6.1, 7.2], "RPBE": [4.7, 6.2, 7.2], "range": [0.8, 0.7, 0.6], "range_without_RPBE": [0.8, 0.7, 0.6]}}, "backward": {"rev-vdW-DF2_zero_point_change_to_the_top_eV": -0.03, "rev-vdW-DF2_prefactor_over_the_top_at_300_°C_per_s": "1.4e+13", "log10_rate_constant_per_s": {"rev-vdW-DF2": [4.9, 6.4, 7.5], "r²SCAN+rVV10": [4.2, 5.8, 7.0], "optB88-vdW": [5.0, 6.5, 7.5], "RPBE": [5.1, 6.6, 7.6], "range": [0.9, 0.8, 0.6], "range_without_RPBE": [0.8, 0.7, 0.5]}}}, "in_rev-vdW-DF2": {"apart": {"CH*": "C to 3 Ru", "C*": "C to 3 Ru", "H*": "H to 3 Ru"}, "along_the_path": {"before": {"eV_against_the_top_on_the_structures_mesh": -0.86, "parting_C1–H2_Å": 1.1, "bonded": "C to 3 Ru"}, "top": {"eV_against_the_top_on_the_structures_mesh": 0.0, "parting_C1–H2_Å": 1.62, "bonded": "C to 3 Ru; H to 1 Ru"}, "after": {"eV_against_the_top_on_the_structures_mesh": -0.75, "parting_C1–H2_Å": 3.23, "bonded": "C to 3 Ru; H to 3 Ru"}}, "at_the_top": {"bonds_to_the_slab_Å": {"C1–Ru(s)": [1.93, 1.93, 1.96], "H2–Ru(s)": [1.68]}, "bader_charge_e": -0.6, "bader_charges_e": {"C1": -0.57, "H2": -0.03}, "work_function_eV": {"clean": 5.3, "with_it": 5.33}, "d_band_centre_of_the_bonded_atoms_when_clean_eV": -1.46, "largest_move_of_a_slab_atom_Å": 0.12, "wavenumbers_cm-1": "885i 396 481 503 558 1746", "structure_Å": "C1 0.00 0.00 1.09; H2 -0.01 1.48 1.73; Ru(s) -1.44 -0.80 0.08; Ru(s) 1.44 -0.80 0.07; Ru(s) 0.00 1.67 0.06"}}, "run_times": ["a search for a fragment's poses with the learned potential PET-MAD (66 atoms): 58 s on 16 vCPUs (AMD EPYC).", "a search for a step's saddles with the learned potential PET-MAD (66 atoms): 267 s on 16 vCPUs (AMD EPYC).", "rev-vdW-DF2 search for a saddle and its ends in our DFT code, with the learned potential PET-MAD choosing the steps (66 atoms): 354 s on 16 vCPUs (AMD EPYC).", "rev-vdW-DF2 relaxation of a slab in our DFT code (64 atoms): 29 s on 16 vCPUs (AMD EPYC).", "rev-vdW-DF2 single point on a slab in our DFT code, with a search for lower electronic states, 3 runs (64 to 66 atoms): 16 to 310 s each on 16 vCPUs (AMD EPYC).", "r²SCAN+rVV10 single point on a slab in our DFT code, with a search for lower electronic states, 2 runs (64 to 66 atoms): 100 to 130 s each on 16 vCPUs (AMD EPYC).", "optB88-vdW single point on a slab in our DFT code, with a search for lower electronic states, 2 runs (64 to 66 atoms): 32 to 43 s each on 16 vCPUs (AMD EPYC).", "RPBE single point on a slab in our DFT code, with a search for lower electronic states, 2 runs (64 to 66 atoms): 24 to 34 s each on 16 vCPUs (AMD EPYC).", "searches for saddles and their ends with a learned potential, and not DFT (66 atoms): 19 s on one shared H100.", "rev-vdW-DF2 force constants of an adsorbate by finite differences in our DFT code (66 atoms): 104 s on 16 vCPUs (AMD EPYC)."]}